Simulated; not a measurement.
{"formula": "YZn3", "space_group": "Cmcm", "property": "relaxed structure and formation energy", "method": {"name": "r²SCAN", "program": "dft", "known_error": "On alloys and other crystals with few anions or none in our tests, it missed measured formation enthalpies by 0.05 eV per atom and volumes by 1.5% on average. Its competing phases and elements may have used any of our builds. Put on one zero, their energies agreed within 0.13 meV per atom in nine of ten, but about one magnetic run in fifty ended in another state."}, "notes": ["A learned potential took the relaxation's first steps, and DFT finished it. No distortion of lower symmetry was looked for, except any that an order of spins or orbitals brings, so the crystal may be unstable against one.", "The hull is built from a list of measured and predicted phases of these elements, in the same method. Most of those were relaxed by a learned potential and then loosely by DFT, which in a few left the potential's cell as it was.", "In our tests the cohesive energies of 22 transition metals missed by 0.4 eV per atom on average, and a compound carries its elements' errors in proportion.", "The states at the Fermi level are averaged over about 0.1 eV.", "A label such as Zn1 counts that element's sites, in the structure's order.", "The formation energy is relative to hcp Y (ferromagnetic in r²SCAN, unlike the real metal; the moments lower that metal by about 40 meV per Y atom) and hcp Zn."], "structure": {"cell": {"a": 4.35, "b": 10.105, "c": 6.553}, "sites": [["Y", "4c", 0, 0.0913, 0.25], ["Zn", "4c", 0, 0.7958, 0.25], ["Zn", "8f", 0, 0.3774, 0.0593]], "relaxed_in": "r²SCAN", "before_relaxation": {"source": "a calculated one from the Alexandria database", "space_group": "Cmcm", "cell": {"a": 4.397, "b": 10.167, "c": 6.638}, "sites": [["Y", "4c", 0, 0.0912, 0.25], ["Zn", "4c", 0, 0.7958, 0.25], ["Zn", "8f", 0, 0.3772, 0.0582]]}}, "values": {"formation_energy_eV_per_atom": -0.405, "energy_above_hull_meV_per_atom": 0, "cohesive_energy_eV_per_atom": 2.54, "band_gap_eV": 0.0, "states_at_fermi_level_per_eV_per_atom": 0.47, "unenhanced_sommerfeld_coefficient_mJ_per_K2_per_mol_of_atoms": 1.1, "density_g_per_cm3": 6.57, "volume_Å3_per_atom": 18.0, "magnetic_order": "none", "dimensions_of_bonding": 3, "is_polar": false, "nearest_neighbours_Å": {"Zn–Zn": 2.5, "Y–Zn": 2.99}, "neighbours": {"Y": "15 Zn at 2.99 to 3.47 Å", "Zn1": "6 Zn (4 at 2.64 and 2 at 2.68 Å) and 5 Y (1 at 2.99, 2 at 3.00 and 2 at 3.47 Å)", "Zn2": "5 Zn at 2.50 to 2.68 Å and 5 Y (2 at 2.99, 1 at 3.15 and 2 at 3.31 Å)"}, "shortest_distances_of_other_pairs_Å": {"Y–Y": 3.76}, "lowest_mixture_of_other_formulas": [{"formula": "Y3Zn11", "space_group": "Immm", "share_of_atoms": 0.7, "formation_energy_eV_per_atom": -0.381, "structure_is_from": "the Materials Project"}, {"formula": "YZn2", "space_group": "Imma", "share_of_atoms": 0.3, "formation_energy_eV_per_atom": -0.453, "structure_is_by_analogy": true}], "energy_above_that_mixture_meV_per_atom": -2}, "measured": ["Measured on YZn3 (Pnma): formation enthalpy -160 kJ/mol (give or take 0.02, extrapolated from higher temperatures, at 298 K, from the vapour pressure of zinc).", "Measured on YZn3 (Pnma): formation enthalpy -158.2 kJ/mol (powder, 298 K, zinc vapour pressure by dew point).", "Measured on YZn3 (Pnma): volume 18.62 Å³/atom (diffraction)."], "notes_on_the_results": {"notes": ["Another structure of this formula, a measured one (COD 2106397) in space group Pnma, lies 2 meV per atom below the crystal, which counts as a tie, and has nearly the same volume.", "The relaxed crystal is itself among the listed phases, one built by analogy with a form of CeZn₃.", "No lower state came from starting with parallel or opposed spins."]}, "run_times": {"relaxation_and_ground_state": ["The learned potential PET-MAD, first guess at the structure, which DFT may not use (8 atoms): 10 s on 4 vCPUs (AMD EPYC).", "r²SCAN single point, 8 runs (8 atoms): from 7 s (320 k-points, light settings) to 18 s (240 k-points, spin-polarised, light settings) on 4 vCPUs (AMD EPYC), summing to 1.7 min.", "r²SCAN single point, 4 runs (16 atoms, spin-polarised, light settings): from 10 s (120 k-points) to 15 s (160 k-points) on 16 vCPUs (AMD EPYC), summing to 49 s.", "r²SCAN relaxation (8 atoms, 300 k-points, 5 steps): 8 s on 16 vCPUs (AMD EPYC).", "r²SCAN single point with band energies (8 atoms, 288 k-points, bands at 262 k-points): 7 s on 16 vCPUs (AMD EPYC).", "Together these used 25 vCPU-minutes."]}}